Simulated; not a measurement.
{"fragment": "Al(C2H5)2Cl", "formula": "AlC4H10Cl", "face": "D0₂₃-ZrAl₃(110)", "about": "Part of a network of reactions for the thermal atomic layer deposition of ZrAl3 on itself. The slab was cut from the crystal at rev-vdW-DF2's lattice (a = 4.007, c = 17.296 Å), and is 8.6 Å thick, with its lowest 57% of atoms held and Al outermost. In rev-vdW-DF2 it had the lowest surface energy of 26 endings of 5 low-index faces that aren't polar, each in its smallest cell, at chemical potentials midway between those of the film's equilibria with its two neighbouring solids. In rev-vdW-DF2's tests of this slab with Cl, CO and an adatom, a finer k-mesh than the energies' moved an energy of adsorption by up to 0.03 eV (1.9%), a wider cell (where the site was the same) by 0.01 eV (0.7%), and more held layers by 0.05 eV (3.6%), where the percentages are of those energies' mean size. The film is taken to be this form of the crystal, though it may grow in another, or be amorphous.", "method": "Plane-wave PAW DFT. rev-vdW-DF2 made the structures and vibrations, from starts that learned potentials proposed, and r²SCAN+rVV10, optB88-vdW and RPBE are single points on those structures. optB88-vdW is close kin to rev-vdW-DF2, so their agreement shows little, and RPBE has no dispersion, so it binds large fragments too weakly. A star marks what is adsorbed. Each fragment is alone in its cell on a clean face, where a film that grows is crowded and rough. Energies are electronic, with no zero-point energy unless they say so. The slab is Al66Zr18, with its lowest 48 atoms held, in a cell of 1.47 nm² by 27.5 Å, with a dipole correction. Its k-mesh is 2×2 shifted for structures and 3×3 shifted for energies, which are extrapolated from a Gaussian smearing of 0.2 eV. Each energy had a search for lower electronic states. rev-vdW-DF2's also tested for a magnet, and the other methods have spin only where it found one. Free molecules and solids were relaxed in rev-vdW-DF2 too, in cells and meshes of their own, and each method has one cutoff for them and the slab. Atoms count as bonded within 1.22 times the sum of their covalent radii plus 0.1 Å, and hollows of different stacking aren't told apart. Wavenumbers are with the slab held still, so by the reduced mass the stretch of a bond to one of its atoms is too low, by up to about half where that atom is much the lighter.", "search": "The learned potential PET-MAD relaxed 112 starts, which were made by docking it at random sites. It then tried 96 changes to the lowest. Another learned potential relaxed 144 more starts. DFT relaxed 5 of the proposed structures.", "known_errors": ["Against 9 binding energies of H, O and small molecules on Ru, Rh and Ir, derived from measurements, the mean absolute error was 0.33 eV (29% of the mean size) in rev-vdW-DF2, 0.49 (43%) in r²SCAN+rVV10, 0.33 (29%) in optB88-vdW and 0.29 (25%) in RPBE. In rev-vdW-DF2, all of them were too strong. RPBE's error is mostly that of NH₃ and two alkanes, which it binds too weakly or not at all. In rev-vdW-DF2, 7 differences between them of over 0.2 eV (0.61 on average) were 25% off, and 100% had the right sign. So rev-vdW-DF2 missed our pass mark (0.2 eV and 25%, with differences under 50% off and 85% right in sign). Trends between faces are barely tested. No measured case had a halogen, a precursor or a large ligand, or was on Mo or a compound.", "In all 26 whole reactions that were checked against tabulated enthalpies (of metal halides, carbonyls and RuO₄), all four methods put the way from the gaseous precursor to the film too far uphill, by a mean 1.6 to 1.9 eV a molecule (47% to 57% of the mean size). Their spread doesn't show this error, and how it's shared among the steps is unknown.", "A random 75 early fragments were searched again, about three times as hard and from another seed. In rev-vdW-DF2 that found a state over 0.1 eV lower (3% of a mean formation energy) in 6 of them, by at most 0.8 eV. The larger ones among them had had about 50 to 65 starts on PET-MAD, where later ones have 112."], "first_starts_that_became_something_else_on_PET-MAD": {"Al(C2H5)Cl* + C2H5*": 11, "Al(C2H5)2* + Cl*": 1, "Al(C2H5)* + C2H5* + Cl*": 1}, "adsorption_energy_eV": {"reaction": "Al(C2H5)2Cl(g) → Al(C2H5)2Cl*", "rev-vdW-DF2": -1.64, "r²SCAN+rVV10": -1.77, "optB88-vdW": -1.62, "RPBE": -0.49, "range": "1.28 eV, 93% of their mean size (0.15 eV without RPBE)", "signs": "agree"}, "formation_energy_eV": {"reaction": "Al(solid) + 4 CH4(g) + HCl(g) → Al(C2H5)2Cl* + 3.5 H2(g)", "rev-vdW-DF2": 0.09, "r²SCAN+rVV10": 0.25, "optB88-vdW": -0.12, "RPBE": 1.65, "range": "1.77 eV, 336% of their mean size (0.37 eV without RPBE)", "signs": "differ"}, "desorption": {"about": "Whole, by detailed balance with an ideal gas, assuming that every collision sticks with no barrier, on 15 sites a nm². It may react sooner. The adsorbate's atoms vibrate harmonically on a rigid slab, with imaginary modes and those under 50 cm⁻¹ raised to that, which understates the entropy of what is loosely bound.", "°C": [200, 300, 400], "rev-vdW-DF2_zero_point_change_on_adsorbing_eV": -0.01, "free_energy_of_adsorption_at_10_Pa_eV": {"rev-vdW-DF2": [-0.27, 0.0, 0.28], "r²SCAN+rVV10": [-0.4, -0.12, 0.15], "optB88-vdW": [-0.26, 0.02, 0.29]}, "log10_rate_constant_per_s": {"rev-vdW-DF2": [0.9, 3.8, 5.9], "r²SCAN+rVV10": [-0.4, 2.7, 4.9], "optB88-vdW": [1.1, 4.0, 6.0], "range": [1.5, 1.3, 1.1]}, "unbound_at_this_structure_or_too_weakly_bound_for_a_rate_in": ["RPBE"]}, "in_rev-vdW-DF2": {"bonded": "Al to 4 Al and 1 Zr; C to 1 Al; Cl to 1 Al", "bonds_to_the_slab_Å": {"Al1–Al(s)": [2.75, 3.0, 3.0, 3.17], "Al1–Zr(s)": [2.86], "C9–Al(s)": [2.11], "Cl16–Al(s)": [2.37]}, "own_bonds_Å": {"Al1–C2": 2.0, "C2–C5": 1.53, "Al1–C9": 2.48, "C9–C12": 1.53, "Al1–Cl16": 2.44}, "bader_charge_e": -1.16, "bader_charges_e": {"Al1": 1.24, "C2": -0.64, "C5": 0.02, "C9": -0.74, "C12": 0.03, "Cl16": -0.88}, "work_function_eV": {"clean": 4.21, "with_it": 4.21}, "d_band_centre_of_the_bonded_atoms_when_clean_eV": 1.24, "largest_move_of_a_slab_atom_Å": 0.28, "wavenumbers_cm-1": "39 54 65 76 86 105 121 136 160 172 178 203 230 239 268 295 381 531 563 595 875 901 934 944 974 993 1165 1167 1199 1215 1355 1358 1384 1386 1429 1432 1441 1449 2889 2897 2904 2907 2915 2932 2958 2965 2975 2983", "poses_and_their_eV_above_it_on_the_structures_mesh": [["Al to 4 Al and 1 Zr; C to 1 Al; Cl to 1 Al", 0.0], ["Al to 3 Al and 1 Zr; C to 1 Al; Cl to 1 Al", 0.0]], "structure_Å": "Al1 0.00 0.00 1.36; C2 -1.15 -0.63 2.86; H3 -0.70 -0.24 3.79; H4 -2.14 -0.14 2.79; C5 -1.34 -2.15 2.97; H6 -0.38 -2.68 3.06; H7 -1.86 -2.55 2.09; H8 -1.94 -2.42 3.86; C9 -0.21 2.37 2.07; H10 0.22 1.62 2.76; H11 0.56 3.16 2.11; C12 -1.53 2.87 2.68; H13 -1.43 3.07 3.76; H14 -2.35 2.15 2.54; H15 -1.85 3.81 2.19; Cl16 2.20 -0.26 2.37; Zr(s) 0.17 -0.29 -1.48; Al(s) 2.63 -0.72 0.10; Al(s) 0.67 -2.76 -0.05; Al(s) -2.45 0.25 -0.36; Al(s) -0.37 2.35 -0.04"}, "doubts": ["Some of these results are doubtful; see the notes after them."], "notes_on_the_results": {"doubts": ["In DFT 3 of its 5 starts didn't stay whole, and the lowest of those became Al(C2H5)Cl* + C2H5*, so this minimum may be a high and short-lived one, whose energy is no guide to how strongly the face binds it."]}, "run_times": ["a search for a fragment's poses with the learned potential PET-MAD (100 atoms): 1,193 s on 16 vCPUs (Intel Xeon).", "relaxations with a learned potential, and not DFT (100 atoms): 36 s on one shared H100.", "rev-vdW-DF2 relaxation of a slab, 6 runs (84 to 100 atoms): 34 to 778 s each on 16 vCPUs (AMD EPYC, Intel Xeon).", "rev-vdW-DF2 single point on a slab, with a search for lower electronic states, 4 runs (84 to 100 atoms): 20 to 473 s each on 16 vCPUs (AMD EPYC, Intel Xeon).", "r²SCAN+rVV10 single point on a slab, with a search for lower electronic states, 2 runs (84 to 100 atoms): 112 to 135 s each on 16 vCPUs (AMD EPYC).", "optB88-vdW single point on a slab, with a search for lower electronic states, 2 runs (84 to 100 atoms): 71 to 82 s each on 16 vCPUs (AMD EPYC, Intel Xeon).", "RPBE single point on a slab, with a search for lower electronic states, 2 runs (84 to 100 atoms): 30 to 37 s each on 16 vCPUs (AMD EPYC).", "rev-vdW-DF2 force constants of an adsorbate by finite differences in the DFT code, 3 runs (100 atoms): 469 to 840 s each on 16 vCPUs (AMD EPYC, Intel Xeon)."]}